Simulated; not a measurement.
{"formula": "Mn2TiSe4", "space_group": "Cm", "property": "plasma frequency and Fermi velocity", "method": {"name": "r²SCAN", "program": "The DFT code and BoltzTraP2 26.3.1", "known_error": "In our tests on 28 metals, its plasma frequencies missed the measured ones by 13% in the median and were mostly too high, most of all in the magnets Fe and FeSn, at 1.7 and 2.6 times the measured."}, "notes": ["BoltzTraP2 interpolated the bands from 1074 irreducible k-points. The sums over the Fermi surface are at 300 K, without spin–orbit coupling. The plasma frequency is Drude's, unscreened. All electrons are taken to have one mean free path λ, which isn't calculated. Correlations that make electrons heavier are left out.", "These are the figures of the magnetic order that is given, and can change much with that order.", "The remaining notes are on the crystal's structure and ground state.", "r²SCAN can give a metal moments that are too large, or that the real one lacks, and can choose the wrong order."], "caution": "Some of these results are doubtful; see the notes after them.", "values": {"plasma_frequency_eV": 0.6, "rms_fermi_velocity_1e5_m_per_s": 1.92, "resistivity_times_mean_free_path_1e-16_ohm_m2": 296, "lowest_plasma_frequency_eV": 0.4, "highest_plasma_frequency_eV": 0.87, "resistivity_times_mean_free_path_along_best_axis_1e-16_ohm_m2": 159, "resistivity_times_mean_free_path_along_worst_axis_1e-16_ohm_m2": 576, "spin_polarisation_of_current_percent": 24}, "structure": {"cell": {"a": 13.765, "b": 3.683, "c": 6.559, "beta": 117.4}, "sites": [["Mn", "2a", 0, 0, 0], ["Mn", "2a", 0.2522, 0, 0.2799], ["Ti", "2a", 0.5146, 0, 0.5604], ["Se", "2a", 0.1387, 0, 0.8118], ["Se", "2a", 0.3826, 0, 0.7194], ["Se", "2a", 0.6239, 0, 0.3075], ["Se", "2a", 0.893, 0, 0.2558]], "relaxed_in": "r²SCAN", "starting_structure": "a calculated one, made by putting other elements into a structure from the Materials Project or the Crystallography Open Database and relaxing it with the learned potential PET-OMat"}, "ground_state": {"method": "r²SCAN", "program": "dft", "energy_above_hull_meV_per_atom": 47, "magnetic_order": "ferrimagnetic"}, "notes_on_the_results": {"notes": ["The plasma frequency is 0.87 eV along b, 0.41 at 16° from a and 0.40 at 16° from the normal to the ab plane, with a root mean square of 0.60.", "The resistivity times λ is 159 × 10⁻¹⁶ Ω m² along b, 472 at 29° from [101] and 576 at 14° from [10−1], with a harmonic mean of 296.", "The mean plasma frequency is 0.47 eV for the spin of the positive moments and 0.37 eV for the spin of the negative moments, which add in squares. In these sums the two spins have 0.07 and 0.01 states per eV and atom, with root-mean-square velocities of 1.63 and 3.24 × 10⁵ m/s. With one relaxation time, the current's spin polarisation is 24%, in favour of the spin of the positive moments.", "In this method it has few carriers, whose number rests on a slight overlap of the bands, so these figures are only rough.", "The remaining notes are on the crystal's structure and ground state.", "Its opposed Mn moments are equal, as in an antiferromagnet, and it counts as ferrimagnetic only because no symmetry relates their sites.", "The ground state's bands, in r²SCAN, touch or overlap only slightly, and that functional can close a real gap."]}, "run_times": {"this_property": ["r²SCAN single point with band energies, 6 runs (7 atoms, 768 k-points, spin-polarised): from 47 s (bands at 146 k-points) to 62 s (bands at 403 k-points) on 16 vCPUs (AMD EPYC), summing to 5.6 min.", "BoltzTraP2, band interpolation and Boltzmann transport, 3 runs (7 atoms, 6 bands): from 3 s (146 irreducible k-points) to 5 s (1,074 irreducible k-points) on 4 vCPUs, summing to 11 s.", "Together these used 90 vCPU-minutes."]}}